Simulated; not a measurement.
{"conductor": "Re (hcp)", "space_group": "P6_3/mmc (194)", "shape": "a free-standing (0001) film", "atoms_in_the_bare_cut's_repeat": "Re10", "nominal_thickness_nm_at_r²SCAN's_lattice": 2.23, "series": ["The (0001) films of Re (hcp)"], "about": "The ballistic conductance counts the channels that are open along the current, with the atoms at rest. It's the most that this perfect periodic structure could pass, with ideal contacts, and isn't a resistivity: a real line conducts far less once it's longer than a mean free path, and roughness can scatter its surface's states most.", "method": "Plane-wave PAW DFT in VASP, in r²SCAN, PBEsol, RPBE and PBEsol+SOC, at 450 eV, with the datasets Re, about 15 Å of vacuum and no dipole correction. The structure is r²SCAN's, and in PBEsol and RPBE it's scaled evenly to that method's own bulk volume, without being relaxed again. PBEsol+SOC adds spin–orbit coupling to PBEsol's converged potential, without further self-consistency. The self-consistent run, which gives the work function, has a Gaussian smearing of 0.06 eV, and k-points that span 60 Å or more. In its fixed potential we took the bands and their slopes at 1146 k-points in r²SCAN, on a mesh that is 3 times as fine near the Fermi level. Our own script then continued each level linearly across its cell of that mesh, found the chemical potential at 300 K, and averaged the number of open channels over the electrons' energies. The bulk's values are calculated likewise, along the same direction. The nominal thickness is that of a layer that holds the conductor's atoms at the bulk's mean volume for an atom. The excess energy is at 0 K, over as much of the bulk crystal as its atoms make. 1 fΩ m² is 10⁻¹⁵ Ω m², and one quantum is 77.5 µS.", "structure_found_by": "It's a flat cut through the crystal. It keeps r²SCAN's bulk lattice along its plane, in the shortest repeat. PBEsol relaxed all its atoms, both as cut and from a shaken start with no symmetry. The shaken one ended no lower, to within 5 meV, so r²SCAN then relaxed the other. Longer repeats and other packings weren't searched, so it needn't be the lowest form, and a real film might reconstruct or break up. r²SCAN's relaxation has 0.1 eV of smearing, and k-points that span 40 Å or more. With those it also tried a start with parallel moments and one with mixed signs. No moment of 0.1 μB stayed that lowers the cell by 3 meV, so the final runs start with no spin.", "tests": "Our sums gave free electrons' exact conductance within 1% in one, two and three dimensions, but they can miscount at a node or a small gap, usually upwards, unless the mesh there is very fine. Several metals' bulk conductances are within about 1% of those that a second code, our DFT code, gave by another method, and CoSi's and CuAl2's within 3%. A finer mesh moved most tested bulks' by at most about 1%. In seven films, of Cu, Ru, Mo, NiAl, MoP, CoSi and NbAs, a cutoff of 600 eV, 5 Å more vacuum, denser k-points or a finer mesh for the bands moved r²SCAN's conductance by at most 1.1%, its excess energy by 0.4% and its work function by 0.03 eV (0.7%). ", "lab_check": "The conductance hasn't been checked against measurements. The work functions missed our check, on 24 clean faces of ten elements, in films of 1.5 nm or more, against Derry, Kern and Worth's recommended values (as arXiv:1902.07811 quotes them). On average r²SCAN's were 0.28 eV (5.9%) off, PBEsol's 0.20 eV (4.2%) and RPBE's 0.41 eV (8.7%), mostly too low, where our mark was 5%. Their changes between faces were 38 to 43% off, against a mark of 35%, though about 89% had the right sign.", "results": {"r²SCAN": {"ballistic_conductance_along": {"[11-20]": {"in_quanta_of_2e2_over_h_per_nm_of_width": 29.6, "per_area_of_the_cross_section_per_fOhm_m2": 1.03, "the_bulk's_per_fOhm_m2": 1.11, "over_the_bulk's": 0.926, "quanta_with_the_chemical_potential_shifted_by_eV": {"-0.2": 37.8, "-0.1": 33.0, "+0.1": 28.2, "+0.2": 27.5}, "conductivity_over_the_bulk's_if_all_states_had_one_lifetime": 0.923}, "[1-100]": {"in_quanta_of_2e2_over_h_per_nm_of_width": 29.9, "per_area_of_the_cross_section_per_fOhm_m2": 1.04, "the_bulk's_per_fOhm_m2": 1.11, "over_the_bulk's": 0.934, "quanta_with_the_chemical_potential_shifted_by_eV": {"-0.2": 37.4, "-0.1": 32.8, "+0.1": 28.8, "+0.2": 28.0}, "conductivity_over_the_bulk's_if_all_states_had_one_lifetime": 0.923}}, "density_of_states_at_the_chemical_potential_per_eV_and_atom_of_the_conductor": 0.633, "the_bulk's_density_of_states": 0.708, "work_function_eV": 4.92, "excess_energy_eV_per_atom": 0.225, "excess_energy_per_nominal_surface_J_m2": 2.74}, "PBEsol": {"lengths_scaled_by": 0.9967, "ballistic_conductance_along": {"[11-20]": {"in_quanta_of_2e2_over_h_per_nm_of_width": 31.1, "per_area_of_the_cross_section_per_fOhm_m2": 1.08, "the_bulk's_per_fOhm_m2": 1.16, "over_the_bulk's": 0.938, "quanta_with_the_chemical_potential_shifted_by_eV": {"-0.2": 38.6, "-0.1": 33.8, "+0.1": 29.6, "+0.2": 28.5}, "conductivity_over_the_bulk's_if_all_states_had_one_lifetime": 0.942}, "[1-100]": {"in_quanta_of_2e2_over_h_per_nm_of_width": 31.5, "per_area_of_the_cross_section_per_fOhm_m2": 1.1, "the_bulk's_per_fOhm_m2": 1.16, "over_the_bulk's": 0.949, "quanta_with_the_chemical_potential_shifted_by_eV": {"-0.2": 38.2, "-0.1": 33.7, "+0.1": 30.2, "+0.2": 29.0}, "conductivity_over_the_bulk's_if_all_states_had_one_lifetime": 0.942}}, "density_of_states_at_the_chemical_potential_per_eV_and_atom_of_the_conductor": 0.677, "the_bulk's_density_of_states": 0.742, "work_function_eV": 5.03, "excess_energy_eV_per_atom": 0.243, "excess_energy_per_nominal_surface_J_m2": 2.97}, "RPBE": {"lengths_scaled_by": 1.0086, "ballistic_conductance_along": {"[11-20]": {"in_quanta_of_2e2_over_h_per_nm_of_width": 30.0, "per_area_of_the_cross_section_per_fOhm_m2": 1.03, "the_bulk's_per_fOhm_m2": 1.1, "over_the_bulk's": 0.938, "quanta_with_the_chemical_potential_shifted_by_eV": {"-0.2": 38.1, "-0.1": 33.6, "+0.1": 28.4, "+0.2": 27.4}, "conductivity_over_the_bulk's_if_all_states_had_one_lifetime": 0.932}, "[1-100]": {"in_quanta_of_2e2_over_h_per_nm_of_width": 30.3, "per_area_of_the_cross_section_per_fOhm_m2": 1.04, "the_bulk's_per_fOhm_m2": 1.1, "over_the_bulk's": 0.947, "quanta_with_the_chemical_potential_shifted_by_eV": {"-0.2": 37.7, "-0.1": 33.4, "+0.1": 29.0, "+0.2": 27.9}, "conductivity_over_the_bulk's_if_all_states_had_one_lifetime": 0.932}}, "density_of_states_at_the_chemical_potential_per_eV_and_atom_of_the_conductor": 0.709, "the_bulk's_density_of_states": 0.775, "work_function_eV": 4.75, "excess_energy_eV_per_atom": 0.202, "excess_energy_per_nominal_surface_J_m2": 2.42}, "PBEsol+SOC": {"lengths_scaled_by": 0.9967, "ballistic_conductance_along": {"[11-20]": {"in_quanta_of_2e2_over_h_per_nm_of_width": 29.0, "per_area_of_the_cross_section_per_fOhm_m2": 1.01, "the_bulk's_per_fOhm_m2": 0.973, "over_the_bulk's": 1.04, "quanta_with_the_chemical_potential_shifted_by_eV": {"-0.2": 33.9, "-0.1": 32.2, "+0.1": 26.4, "+0.2": 25.5}, "conductivity_over_the_bulk's_if_all_states_had_one_lifetime": 1.02}, "[1-100]": {"in_quanta_of_2e2_over_h_per_nm_of_width": 29.0, "per_area_of_the_cross_section_per_fOhm_m2": 1.01, "the_bulk's_per_fOhm_m2": 0.974, "over_the_bulk's": 1.04, "quanta_with_the_chemical_potential_shifted_by_eV": {"-0.2": 33.3, "-0.1": 31.8, "+0.1": 26.8, "+0.2": 26.0}, "conductivity_over_the_bulk's_if_all_states_had_one_lifetime": 1.02}}, "density_of_states_at_the_chemical_potential_per_eV_and_atom_of_the_conductor": 0.669, "the_bulk's_density_of_states": 0.667}}, "agreement_on_the_conductance_per_area": {"[11-20]": {"range_across_methods_as_percent_of_their_mean": 7, "it_is": "above the bulk's in some methods, and below it in others"}, "[1-100]": {"range_across_methods_as_percent_of_their_mean": 8, "it_is": "above the bulk's in some methods, and below it in others"}}, "inside_the_film": {"about": "In r²SCAN. The shares of the conductance along [11-20] weigh each state by its projections on the atoms' spheres, which favour d orbitals.", "layers": 10, "spacings_of_the_top_layers_in_the_bulk_and_here_A": [[2.231, 2.083], [2.231, 2.324], [2.231, 2.156]], "percent_of_the_conductance_by_layer_from_the_top": [["Re", 11.9], ["Re", 8.2], ["Re", 10.0], ["Re", 9.8], ["Re", 10.1], ["Re", 10.1], ["Re", 9.8], ["Re", 10.0], ["Re", 8.2], ["Re", 11.9]]}, "structure_in_r²SCAN": {"repeat_A": [[2.7583, 0.0, 0.0], [1.3791, 2.3887, 0.0]], "currents'_directions": {"[11-20]": [1.0, 0.0, 0.0], "[1-100]": [0.0, -1.0, 0.0]}, "atoms_A": [["Re", 2.758, 1.592, 7.595], ["Re", 1.379, 0.796, 9.678], ["Re", 2.758, 1.592, 12.002], ["Re", 1.379, 0.796, 14.158], ["Re", 2.758, 1.592, 16.467], ["Re", 1.379, 0.796, 18.633], ["Re", 2.758, 1.592, 20.942], ["Re", 1.379, 0.796, 23.098], ["Re", 2.758, 1.592, 25.422], ["Re", 1.379, 0.796, 27.505]]}, "run_times": ["r²SCAN relaxation of a bulk crystal, in VASP, 2 runs (2 atoms): 23 to 32 s each on 16 vCPUs (AMD EPYC).", "r²SCAN bands of a bulk crystal, in VASP (2 atoms): 216 s on 16 vCPUs (AMD EPYC).", "PBEsol relaxation of a bulk crystal, in VASP, 2 runs (2 atoms): 10 to 29 s each on 16 vCPUs (AMD EPYC).", "PBEsol bands of a bulk crystal, in VASP (2 atoms): 91 s on 16 vCPUs (Intel Xeon).", "RPBE relaxation of a bulk crystal, in VASP, 2 runs (2 atoms): 10 to 31 s each on 16 vCPUs (AMD EPYC, Intel Xeon).", "RPBE bands of a bulk crystal, in VASP (2 atoms): 67 s on 16 vCPUs (AMD EPYC).", "PBEsol bands with spin–orbit coupling of a bulk crystal, in VASP (2 atoms): 320 s on 16 vCPUs (Intel Xeon).", "PBEsol relaxation of a film, in VASP, 2 runs (10 atoms): 350 to 774 s each on 16 vCPUs (AMD EPYC, Intel Xeon).", "r²SCAN relaxation of a film, in VASP (10 atoms): 640 s on 16 vCPUs (Intel Xeon).", "r²SCAN single point of a film, in VASP, 2 runs (10 atoms): 752 to 1,713 s each on 16 vCPUs (AMD EPYC).", "r²SCAN bands of a film, in VASP (10 atoms): 5,748 s on 16 vCPUs (Intel Xeon).", "r²SCAN single point of a bulk crystal, in VASP (2 atoms): 23 s on 16 vCPUs (Intel Xeon).", "PBEsol bands of a film, in VASP (10 atoms): 2,570 s on 16 vCPUs (Intel Xeon).", "PBEsol single point of a bulk crystal, in VASP (2 atoms): 15 s on 16 vCPUs (Intel Xeon).", "RPBE bands of a film, in VASP (10 atoms): 2,802 s on 16 vCPUs (Intel Xeon).", "RPBE single point of a bulk crystal, in VASP (2 atoms): 13 s on 16 vCPUs (AMD EPYC).", "PBEsol bands with spin–orbit coupling of a film, in VASP (10 atoms): 20,406 s on 16 vCPUs (Intel Xeon)."]}